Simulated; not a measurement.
{"formula": "Y2IrSi3", "space_group": "Fmmm", "property": "Mössbauer parameters", "of": {"nucleus": "193Ir"}, "method": {"name": "r²SCAN", "program": "dft", "known_error": "These runs use's own PAW data, which differ from the ground state's."}, "notes": ["Spin–orbit coupling is left out, which can move the gradients at and beside Ir. In our tests it moved some heavy elements' by next to nothing, and Bi's in Bi₂Se₃ by over half."], "structure": {"cell": {"a": 8.156, "b": 8.124, "c": 14.045}, "sites": [["Y", "8f", 0.25, 0.25, 0.25], ["Y", "8g", 0.2477, 0, 0], ["Ir", "8i", 0, 0, 0.166], ["Si", "8i", 0, 0, 0.3323], ["Si", "16m", 0, 0.2503, 0.4161]], "relaxed_in": "r²SCAN", "starting_structure": "a calculated one from the Alexandria database"}, "values": {"sites": {"Ir": {"isomer_shift_mm_per_s": 0.67, "quadrupole_splitting_mm_per_s": 5.54, "Vzz_1e21_V_per_m2": 35.9, "asymmetry": 0.08, "Vzz_axis": "along a"}}}, "ground_state": {"method": "r²SCAN", "program": "dft", "energy_above_hull_meV_per_atom": 0, "magnetic_order": "none"}, "notes_on_the_results": {"notes": ["The parameters are for atoms at rest. Velocities are for the γ ray of 73 keV. The splitting has the sign of eQVzz, for the ground level's tabulated quadrupole moment Q of +751 mb (Stone, IAEA, INDC(NDS)-0833, 2021).", "By Löwdin's projections in the DFT code, Ir's d orbitals hold 8.21 electrons, and dxy + dx²−y² − (dxz + dyz)/2 − dz² is −0.16, with z along the axis of Vzz. These counts move charge from anions to cations, so they compare only between sites with like neighbours, and to about 0.03 electron. A positive imbalance makes Vzz more positive, but uneven p orbitals, which aren't counted, often outweigh it.", "The isomer shift is against Ir metal, from the density at the nucleus by a straight line that is fitted to the measured shifts of 7 sites. So few sites make the known error itself unsure, and five of them are complex ions, which we calculated in salts of our own choice."]}, "run_times": {"this_property": ["r²SCAN single point with electric field gradients (12 atoms, 864 k-points): 97 s on 4 vCPUs (Intel Xeon).", "r²SCAN single point with electric field gradients on a coarser k-mesh as a check (12 atoms, 400 k-points): 55 s on 4 vCPUs (Intel Xeon).", "r²SCAN single point (12 atoms, 400 k-points): 11 s on 16 vCPUs (AMD EPYC).", "Together these used 13 vCPU-minutes."]}}